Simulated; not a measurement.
{"formula": "La2ZnScS5", "space_group": "Cmc2_1", "property": "plasma frequency and Fermi velocity", "method": {"name": "r²SCAN", "program": "The DFT code and BoltzTraP2 26.3.1", "known_error": "In our tests on 28 metals, its plasma frequencies missed the measured ones by 13% in the median and were mostly too high, most of all in the magnets Fe and FeSn, at 1.7 and 2.6 times the measured."}, "notes": ["BoltzTraP2 interpolated the bands from 705 irreducible k-points. The sums over the Fermi surface are at 300 K, without spin–orbit coupling. The plasma frequency is Drude's, unscreened. All electrons are taken to have one mean free path λ, which isn't calculated. Correlations that make electrons heavier are left out."], "structure": {"cell": {"a": 3.893, "b": 16.856, "c": 11.851}, "sites": [["La", "4a", 0, 0.1172, 0], ["La", "4a", 0, 0.1327, 0.3754], ["Zn", "4a", 0, 0.4481, 0.2396], ["Sc", "4a", 0, 0.2007, 0.6722], ["S", "4a", 0, 0.0475, 0.6377], ["S", "4a", 0, 0.2912, 0.025], ["S", "4a", 0, 0.3117, 0.323], ["S", "4a", 0, 0.3528, 0.6837], ["S", "4a", 0, 0.4959, 0.9136]], "relaxed_in": "r²SCAN", "starting_structure": "a calculated one from the Alexandria database"}, "values": {"plasma_frequency_eV": 2.35, "rms_fermi_velocity_1e5_m_per_s": 4.91, "resistivity_times_mean_free_path_1e-16_ohm_m2": 45.4, "lowest_plasma_frequency_eV": 0.71, "highest_plasma_frequency_eV": 3.16, "resistivity_times_mean_free_path_along_best_axis_1e-16_ohm_m2": 26.2, "resistivity_times_mean_free_path_along_worst_axis_1e-16_ohm_m2": 444}, "ground_state": {"method": "r²SCAN", "program": "dft", "energy_above_hull_meV_per_atom": 51, "magnetic_order": "none"}, "notes_on_the_results": {"notes": ["The plasma frequency is 3.16 eV along a, 2.47 along c and 0.71 along b, with a root mean square of 2.35. On their own k-mesh, these sums have 0.19 states per eV and atom at the Fermi level.", "The resistivity times λ is 26.2 × 10⁻¹⁶ Ω m² along a, 39.0 along c and 444 along b, with a harmonic mean of 45.4."]}, "run_times": {"this_property": ["r²SCAN single point with band energies, 7 runs (18 atoms, 120 k-points): from 19 s (bands at 48 k-points) to 96 s (bands at 705 k-points) on 16 vCPUs (AMD EPYC), summing to 6.5 min.", "BoltzTraP2, band interpolation and Boltzmann transport, 4 runs (18 atoms, 5 bands): from 3 s (273 irreducible k-points) to 4 s (705 irreducible k-points) on 4 vCPUs (AMD EPYC), summing to 15 s.", "Together these used 1.8 vCPU-hours."]}}